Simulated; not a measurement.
{"formula": "Cd2SnSiAs4", "space_group": "I-4", "property": "surface energy and band edges", "of": {"face": "(0 0 1)", "terminations": ["half a plane of As, with CdSi at 1.34 Å beneath it as cut", "half a plane of As, with CdSn at 1.53 Å beneath it as cut"]}, "method": {"name": "r²SCAN+rVV10 on a slab, with HSE06 for the band edges that are marked so", "program": "dft", "known_error": "In our tests on ten faces, ionisation energies were on average 0.4 eV off in HSE06 and 0.8 in r²SCAN, and up to 1.1 and 1.7 too low (MgO), and seven faces' affinities 0.3 and 0.4 eV off on average, and up to 0.9 and 1.2; the surface energy is untested."}, "notes": ["The cut leaves half of one plane on each side, and a face that ends in a whole plane can have very different values.", "The cut breaks 5.6 Cd–As (2.63 to 2.66 Å), 2.8 Si–As (2.36 Å) and 2.8 Sn–As (2.61 Å) bonds per nm², for the two new faces together.", "The slab's two sides differ, so its energy and stress are their means, and any pair of numbers is in the order of the terminations.", "The slab is bare and stoichiometric. A learned potential (PET-OMat) chose its cut and starting positions, from which r²SCAN+rVV10 relaxed it, with its middle held. A reconstruction may have been missed.", "The values leave out spin–orbit coupling."], "caution": "Some of these results are doubtful; see the notes after them.", "values": {"mean_surface_energy_J_per_m2": 0.88, "ionisation_energy_eV": [5.38, 5.16], "electron_affinity_eV": [4.8, 4.58], "ionisation_energy_hse06_eV": [5.53, 5.3], "electron_affinity_hse06_eV": [4.62, 4.39], "mean_tensile_surface_stress_averaged_over_directions_N_per_m": 1.1, "outer_atoms_move_out_from_slab_middle_A": [{"As": 0.17}, {"As": 0.11}]}, "structure": {"cell": {"a": 6, "c": 11.447}, "sites": [["Cd", "2a", 0, 0, 0], ["Cd", "2c", 0, 0.5, 0.25], ["Sn", "2b", 0, 0, 0.5], ["Si", "2d", 0, 0.5, 0.75], ["As", "8g", 0.2279, 0.2697, 0.6333]], "relaxed_in": "r²SCAN+rVV10", "starting_structure": "a calculated one, made by putting other elements into a structure from the Materials Project or the Crystallography Open Database and relaxing it with the learned potential PET-OMat", "slab": {"atoms": 64, "thickness_A": 22.9, "surface_cell": {"a": 6.0, "b": 12.0, "gamma": 90.0}}}, "ground_state": {"method": "r²SCAN+rVV10", "program": "dft", "energy_above_hull_meV_per_atom": 2, "magnetic_order": "none"}, "notes_on_the_results": {"notes": ["Relaxing forms new As–As bonds of 2.47 Å.", "It moves Sn atoms by up to 1.2 Å, so the values are of a face that has rearranged, and may no longer end as it was cut.", "Another cut of this face gives 0.97 J/m², as the mean of its two sides.", "Another cut of this face, which the learned potential puts about as low or lower, wasn't calculated to the end or failed a check.", "The remaining notes are on the crystal's structure and ground state.", "At its size, the gap in r²SCAN+rVV10 is typically 20 to 40% too narrow, by our tests, and can be under half the real one."]}, "run_times": {"this_property": ["The learned potential PET-OMat, first guess at the structure, which DFT may not use (8 atoms): 11 s on 4 vCPUs (AMD EPYC).", "The learned potential PET-OMat, screening and relaxations of candidate slabs, 3 runs (at most 128 atoms): from 61 s (1 face) to 7.2 min (14 faces) on 16 vCPUs, summing to 9.3 min.", "r²SCAN+rVV10 single point, 28 runs: from 16 s (24 atoms, 9 k-points, cell with vacuum) to 4.2 min (64 atoms, 40 k-points, cell with vacuum) on 16 vCPUs, summing to 41 min.", "r²SCAN+rVV10 single point, 2 runs (8 atoms): 18 s (128 k-points) and 20 s (140 k-points) on 4 vCPUs.", "r²SCAN+rVV10 single point (24 atoms, 16 k-points, cell with vacuum): 4 s on one H100 GPU.", "r²SCAN+rVV10 relaxation in a fixed cell, 9 runs (cell with vacuum): from 43 s (24 atoms, 16 k-points, 7 steps) to 4.0 min (64 atoms, 24 k-points, 6 steps) on 16 vCPUs, summing to 20 min.", "r²SCAN+rVV10 single point with band energies, 3 runs (cell with vacuum): from 88 s (40 atoms, 16 k-points, bands at 20 k-points) to 3.9 min (64 atoms, 15 k-points, bands at 17 k-points) on 16 vCPUs (AMD EPYC), summing to 9.2 min.", "r²SCAN+rVV10 single point with band energies, 2 runs (8 atoms, bands at 1 k-point): 10 s (75 k-points) and 12 s (5×5×5 k-mesh) on 4 vCPUs (AMD EPYC).", "HSE06 single point with band energies (8 atoms, 75 k-points, bands at 3 k-points): 30 s on 16 vCPUs (AMD EPYC).", "HSE06 single point (24 atoms, 9 k-points, cell with vacuum): 7.3 min on 16 vCPUs (AMD EPYC).", "HSE06 single point, 3 runs (48 atoms, 6 k-points, cell with vacuum): 28 to 38 min each on 32 vCPUs (AMD EPYC), summing to 1.7 h.", "Together these used 77 vCPU-hours and 4 s of an H100.", "These runs were for 6 cuts of its faces together."]}}